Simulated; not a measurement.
{"formula": "Hf2ZrSn", "space_group": "P4/mmm", "property": "relaxed structure and formation energy", "method": {"name": "r²SCAN", "program": "dft", "known_error": "On alloys and other crystals with few anions or none in our tests, it missed measured formation enthalpies by 0.05 eV per atom and volumes by 1.5% on average. Its competing phases and elements may have used any of our builds. Put on one zero, their energies agreed within 0.13 meV per atom in nine of ten, but about one magnetic run in fifty ended in another state."}, "notes": ["A learned potential took the relaxation's first steps, and DFT finished it. No distortion of lower symmetry was looked for, except any that an order of spins or orbitals brings, so the crystal may be unstable against one.", "The values with spin–orbit coupling rest on a further run, with no atom moved. All the others leave it out.", "The hull is built from a list of measured and predicted phases of these elements, in the same method. Most of those were relaxed by a learned potential and then loosely by DFT, which in a few left the potential's cell as it was.", "In our tests the cohesive energies of 22 transition metals missed by 0.4 eV per atom on average, and a compound carries its elements' errors in proportion.", "The states at the Fermi level are averaged over about 0.1 eV.", "The formation energy is relative to hcp Hf, ω-Zr (lower in r²SCAN than its usual form) and grey Sn.", "Our list of phases has no other structure of this formula, so none was compared.", "r²SCAN puts grey tin, the reference for Sn, about 0.1 eV per atom too far below white tin, the metal (against the real difference in Mehl et al., arXiv:2010.07168). So a metal's formation energy can be about 0.1 eV too high for each Sn atom, as our fit to measured intermetallics also finds, with a wide scatter. That changes its energy above the hull only where elemental Sn is a competing phase."], "values": {"formation_energy_eV_per_atom": -0.305, "energy_above_hull_meV_per_atom": 71, "cohesive_energy_eV_per_atom": 5.72, "band_gap_eV": 0.0, "states_at_fermi_level_per_eV_per_atom": 0.81, "unenhanced_sommerfeld_coefficient_mJ_per_K2_per_mol_of_atoms": 1.9, "density_g_per_cm3": 10.8, "volume_Å3_per_atom": 21.79, "magnetic_order": "none", "formation_energy_with_spin_orbit_eV_per_atom": -0.306, "band_gap_with_spin_orbit_eV": 0.0, "states_at_fermi_level_with_spin_orbit_per_eV_per_atom": 0.77, "dimensions_of_bonding": 3, "is_polar": false, "nearest_neighbours_Å": {"Hf–Sn": 3.13, "Hf–Zr": 3.13}, "neighbours": {"Hf": "4 Zr at 3.13 Å, 4 Sn at 3.13 Å and 4 Hf at 3.15 Å [cuboctahedron]", "Zr": "8 Hf at 3.13 Å and 4 Sn at 3.15 Å [cuboctahedron]", "Sn": "8 Hf at 3.13 Å and 4 Zr at 3.15 Å [cuboctahedron]"}, "lowest_mixture_of_other_formulas": [{"formula": "Hf5Zr5Sn6", "space_group": "Amm2", "share_of_atoms": 0.533, "formation_energy_eV_per_atom": -0.545, "structure_is_from": "Alexandria"}, {"formula": "Hf", "share_of_atoms": 0.333}, {"formula": "Zr5Sn3", "space_group": "P6_3/mcm", "share_of_atoms": 0.133, "formation_energy_eV_per_atom": -0.633, "structure_is_from": "the Materials Project"}], "energy_above_that_mixture_meV_per_atom": 71}, "structure": {"cell": {"a": 4.449, "c": 4.404}, "sites": [["Hf", "2e", 0, 0.5, 0.5], ["Zr", "1a", 0, 0, 0], ["Sn", "1c", 0.5, 0.5, 0]], "relaxed_in": "r²SCAN", "before_relaxation": {"source": "a calculated one from the Alexandria database", "space_group": "P4/mmm", "cell": {"a": 4.446, "c": 4.435}, "sites": [["Hf", "2e", 0, 0.5, 0.5], ["Zr", "1a", 0, 0, 0], ["Sn", "1c", 0.5, 0.5, 0]]}}, "notes_on_the_results": {"notes": ["No lower state came from starting with parallel or opposed spins."]}, "run_times": {"relaxation_and_ground_state": ["The learned potential PET-MAD, first guess at the structure, which DFT may not use (4 atoms): 9 s on 4 vCPUs (Intel Xeon).", "r²SCAN single point, 12 runs: from 9 s (4 atoms, 360 k-points, light settings) to 34 s (8 atoms, 180 k-points, spin-polarised, light settings) on 4 vCPUs (Intel Xeon), summing to 3.2 min.", "r²SCAN relaxation (4 atoms, 432 k-points, 5 steps): 17 s on 4 vCPUs (Intel Xeon).", "r²SCAN relaxation (4 atoms, 2,420 k-points, 5 steps): 21 s on 16 vCPUs (Intel Xeon).", "r²SCAN single point with band energies (4 atoms, 490 k-points, bands at 238 k-points): 17 s on 4 vCPUs (Intel Xeon).", "r²SCAN single point with density of states (4 atoms, 1,458 k-points): 23 s on 4 vCPUs (Intel Xeon).", "r²SCAN+SOC single point with density of states (4 atoms, 1,458 k-points): 38 s on 16 vCPUs (Intel Xeon).", "Together these used 33 vCPU-minutes."]}}